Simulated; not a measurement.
{"formula": "YPaSe4", "space_group": "C2/m", "property": "relaxed structure and formation energy", "method": {"name": "r²SCAN+rVV10", "program": "dft", "known_error": "On compounds of Pa to Cm in our tests, with or without rVV10, it missed over 50 measured formation enthalpies by 0.07 to 0.08 eV per atom and 147 volumes by 2.2% on average. Its competing phases and elements may have used any of our builds. Put on one zero, their energies agreed within 0.13 meV per atom in nine of ten, but about one magnetic run in fifty ended in another state."}, "notes": ["A learned potential took the relaxation's first steps, and DFT finished it. No distortion of lower symmetry was looked for, except any that an order of spins or orbitals brings, so the crystal may be unstable against one.", "The values with spin–orbit coupling rest on a further run, with no atom moved. All the others leave it out. With Pa to Cm we haven't tested the coupling's effect on the formation energy against measurement, and it can differ much between functionals and between programs.", "The hull is built from a list of measured and predicted phases of these elements, in the same method. Most of those were relaxed by a learned potential and then loosely by DFT, which in a few left the potential's cell as it was.", "In our tests the cohesive energies of 22 transition metals missed by 0.4 eV per atom on average, and a compound carries its elements' errors in proportion.", "In our tests the cohesive energies of Th to Cm missed by up to 1 eV per atom.", "A label such as Se1 counts that element's sites, in the structure's order.", "Few compounds of Pa have been made, so a missing competing phase is likelier than usual.", "Protactinium has no stable isotope, so this crystal is radioactive.", "The gap in r²SCAN+rVV10 is typically 20 to 30% too narrow, by our tests.", "With spin–orbit coupling a gap in r²SCAN+rVV10 is usually too narrow, so it needn't be nearer the real one than the gap without."], "values": {"formation_energy_eV_per_atom": -1.766, "energy_above_hull_meV_per_atom": 25, "cohesive_energy_eV_per_atom": 5.43, "band_gap_eV": 1.2, "gap_is_direct": true, "least_direct_gap_eV": 1.2, "density_g_per_cm3": 5.84, "volume_Å3_per_atom": 30.14, "magnetic_order": "none", "formation_energy_with_spin_orbit_eV_per_atom": -1.779, "band_gap_with_spin_orbit_eV": 1.02, "least_direct_gap_with_spin_orbit_eV": 1.07, "dimensions_of_bonding": 2, "is_polar": false, "nearest_neighbours_Å": {"Pa–Se": 2.73, "Y–Se": 2.85}, "neighbours": {"Y": "6 Se (4 at 2.85 and 2 at 2.87 Å) [YSe₆ octahedron, angles 85 to 95°]", "Pa": "6 Se (2 at 2.73 and 4 at 2.80 Å) [PaSe₆ octahedron, angles 84 to 96°]", "Se1": "2 Pa at 2.80 Å and 1 Y at 2.87 Å", "Se2": "1 Pa at 2.73 Å and 2 Y at 2.85 Å"}, "lowest_mixture_of_other_formulas": [{"formula": "Pa2Se5", "space_group": "C2/c", "share_of_atoms": 0.583, "formation_energy_eV_per_atom": -1.496, "structure_is_from": "Alexandria"}, {"formula": "Y2Se3", "space_group": "Fddd", "share_of_atoms": 0.417, "formation_energy_eV_per_atom": -2.192, "structure_is_from": "the Materials Project"}], "energy_above_that_mixture_meV_per_atom": 20}, "structure": {"cell": {"a": 14.247, "b": 4.159, "c": 7.065, "beta": 120.23}, "sites": [["Y", "2a", 0, 0, 0], ["Pa", "2d", 0, 0.5, 0.5], ["Se", "4i", 0.1242, 0, 0.7816], ["Se", "4i", 0.3779, 0, 0.6989]], "relaxed_in": "r²SCAN+rVV10", "before_relaxation": {"source": "a calculated one from the Alexandria database", "space_group": "C2/m", "cell": {"a": 15.354, "b": 4.193, "c": 7.119, "beta": 117.12}, "sites": [["Y", "2a", 0, 0, 0], ["Pa", "2d", 0, 0.5, 0.5], ["Se", "4i", 0.1118, 0, 0.7646], ["Se", "4i", 0.3894, 0, 0.7137]]}}, "notes_on_the_results": {"notes": ["Through its 6 Se, Y shares edges with 2 Y and 4 Pa. Through its 6 Se, Pa shares edges with 4 Y and 2 Pa.", "The strongest bonds, judged by their lengths, form layers, and the shortest contact between those is Se–Se at 3.90 Å.", "The formation energy is relative to hcp Y (ferromagnetic in r²SCAN+rVV10, unlike the real metal; the moments lower that metal by about 40 meV per Y atom), tetragonal Pa and trigonal Se.", "The crystal lies 25 meV per atom above another structure of this formula, one from our own calculations in space group P-1. That structure has a formation energy of −1.791 eV per atom and 26.5 Å³ per atom, and is listed with 12 atoms in its primitive cell. On its own mesh of k-points, that structure's gap is 1.2 eV in r²SCAN+rVV10.", "No moments survive from a start with parallel spins.", "The band gap is direct, at the zone-boundary point k = (1, 0, −0.5). Here k is in the reciprocal axes of the conventional cell."]}, "run_times": {"relaxation_and_ground_state": ["The learned potential PET-MAD, first guess at the structure, which DFT may not use (6 atoms): 16 s on 4 vCPUs (AMD EPYC).", "r²SCAN+rVV10 single point, 2 runs (6 atoms): 7 s (45 k-points) and 19 s (48 k-points, spin-polarised) on 4 vCPUs.", "r²SCAN+rVV10 relaxation, 2 runs (6 atoms, 48 k-points): 10 s (2 steps) and 15 s (8 steps) on 4 vCPUs (AMD EPYC).", "r²SCAN+rVV10 relaxation (6 atoms, 225 k-points, 2 steps): 9 s on 16 vCPUs (Intel Xeon).", "r²SCAN+rVV10 single point with band energies, 3 runs (6 atoms, 48 k-points): from 10 s (bands at 32 k-points) to 15 s (bands at 106 k-points) on 4 vCPUs (Intel Xeon), summing to 35 s.", "r²SCAN+rVV10+SOC single point with band energies, 2 runs (6 atoms, 45 k-points): 7 s (bands at 10 k-points) and 7 s (with a search for the band edges over many further k-points) on 16 vCPUs (AMD EPYC).", "Together these used 13 vCPU-minutes."]}}